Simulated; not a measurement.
{"formula": "MgSn3", "space_group": "Pm-3m", "property": "plasma frequency and Fermi velocity", "method": {"name": "r²SCAN", "program": "The DFT code and BoltzTraP2 26.3.1", "known_error": "In our tests on 28 metals, its plasma frequencies missed the measured ones by 13% in the median and were mostly too high, most of all in the magnets Fe and FeSn, at 1.7 and 2.6 times the measured."}, "notes": ["BoltzTraP2 interpolated the bands from 1240 irreducible k-points. The sums over the Fermi surface are at 300 K, without spin–orbit coupling. The plasma frequency is Drude's, unscreened. All electrons are taken to have one mean free path λ, which isn't calculated. Correlations that make electrons heavier are left out.", "The remaining notes are on the crystal's structure and ground state.", "r²SCAN puts grey tin, the reference for Sn, about 0.1 eV per atom too far below white tin, the metal (against the real difference in Mehl et al., arXiv:2010.07168). So a metal's formation energy can be about 0.1 eV too high for each Sn atom, as our fit to measured intermetallics also finds, with a wide scatter. That changes its energy above the hull only where elemental Sn is a competing phase."], "values": {"plasma_frequency_eV": 7.29, "rms_fermi_velocity_1e5_m_per_s": 12.3, "resistivity_times_mean_free_path_1e-16_ohm_m2": 12.0}, "structure": {"cell": {"a": 4.672}, "sites": [["Mg", "1a", 0, 0, 0], ["Sn", "3c", 0, 0.5, 0.5]], "relaxed_in": "r²SCAN", "starting_structure": "a calculated one from the Materials Project"}, "ground_state": {"method": "r²SCAN", "program": "dft", "energy_above_hull_meV_per_atom": 186, "magnetic_order": "none"}, "notes_on_the_results": {"notes": ["On their own k-mesh, these sums have 0.34 states per eV and atom at the Fermi level."]}, "run_times": {"this_property": ["r²SCAN single point with band energies, 8 runs (4 atoms, 500 k-points): from 7 s (bands at 85 k-points) to 21 s (bands at 320 k-points) on 4 vCPUs (AMD EPYC), summing to 83 s.", "r²SCAN single point with band energies (4 atoms, 500 k-points, bands at 1,240 k-points): 11 s on 16 vCPUs (AMD EPYC).", "BoltzTraP2, band interpolation and Boltzmann transport, 5 runs (4 atoms): from 7 s (3 bands, 40 irreducible k-points) to 27 s (6 bands, 1,240 irreducible k-points) on 4 vCPUs (AMD EPYC), summing to 66 s.", "Together these used 13 vCPU-minutes."]}}